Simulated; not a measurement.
{"title": "Zn(C₂H₅)₂(g) → ZnC₂H₅* + C₂H₅*, at the two atoms of one dimer (bare As and bare As) on InAs(001)-β2(2×4)", "sort": "dissociative adsorption", "process": "epitaxy on InAs from the vapour, or its doping, pretreatment or contamination", "equation": "Zn(C₂H₅)₂(g) → ZnC₂H₅* + C₂H₅*", "surface": "InAs(001)-β2(2×4): two As dimers on top and one in a trench. It is clean. The site is the two atoms of one dimer (As and As), which are bare. That dimer is a top one. In the equation, * marks a group on the surface.", "molecules": ["diethylzinc"], "series": [{"series": "dissociative adsorption, as the crystal changes (reaction: Zn(C₂H₅)₂(g) → ZnC₂H₅* + C₂H₅*; face: (001)-β2(2×4); cover of the other sites: none; at the two atoms of one dimer (bare As and bare As))", "what_changes": "the crystal", "here": "InAs"}, {"series": "dissociative adsorption, as the reaction changes (crystal: InAs; face: (001)-β2(2×4); cover of the other sites: none; at the two atoms of one dimer (bare As and bare As))", "what_changes": "the reaction", "here": "Zn(C₂H₅)₂(g) → ZnC₂H₅* + C₂H₅*"}, {"series": "dissociative adsorption, as the face changes (reaction: Zn(C₂H₅)₂(g) → ZnC₂H₅* + C₂H₅*; crystal: InAs; cover of the other sites: none)", "what_changes": "the face", "here": "(001)-β2(2×4), at the two atoms of one dimer (bare As and bare As)"}, {"series": "dissociative adsorption, as the site changes (reaction: Zn(C₂H₅)₂(g) → ZnC₂H₅* + C₂H₅*; crystal: InAs; face: (001)-β2(2×4); cover of the other sites: none)", "what_changes": "the site", "here": "at the two atoms of one dimer (bare As and bare As)"}], "method": {"slab": "The slab has 7 atomic layers, and was built at the bulk's r²SCAN+rVV10 lattice constants. Its lowest two layers are held, as is the underside's ending of H on three dangling bonds in four. The top's reconstruction and cover were chosen, and weren't tested against others. For this record DFT relaxed all but the 56 held atoms of the slab's 124 (In₄₄As₅₆H₂₄), in a periodic cell of 17.20 by 17.20 Å at 90° (2.96 nm²) that is 27.5 Å high.", "dft": "Plane-wave PAW DFT in our DFT code, with a cutoff of 510 eV (around which the plane waves fade out), the single k-point (0.25, 0.25), Gaussian smearing of 0.02 eV and a dipole correction. Each gas is one molecule in a box, at the same cutoff. Structures were converged on r²SCAN+rVV10's own forces, to 0.03 eV/Å unless a doubt says otherwise, by our optimiser, in which a learned potential only chooses the next point. Each energy is then a single point with a search for lower electronic states, magnetic ones included. The values in HSE06-D3(BJ), rev-vdW-DF2 and RPBE are such single points on r²SCAN+rVV10's structures, and not those methods' own minima or saddles. RPBE has no dispersion term, so can put a state that dispersion binds, as it does a large adsorbed molecule, far too high.", "search": "Paths were searched with the potential PET-MAD (PET-MAD-S 1.6, learned from r²SCAN without spin), with D3(BJ) added. From 2 choices of reacting atoms it relaxed 112 poses with the bonds half made, tried to climb from 18 of them to saddles, and drove the bonds from 10 other starts, and found 10 paths, repeats included. 4 of the lowest paths were then tried in DFT. The record gives one that runs downhill from the gas if there is one, and otherwise the lowest, preferring those without side reactions. Each saddle has a negative curvature in DFT, and was followed down on both sides. A lower path, or another reaction altogether, may exist. Any barrier between the gas and the path's start wasn't searched for in DFT.", "warnings": "The optimiser's points go through the program's interface for dynamics, which can warn of a trajectory's energy whenever the search jumps to an unrelated structure. A real change of electronic state at a given structure shows against its single point, and is then listed as a doubt."}, "known_errors": ["This sort of step missed our check against measurements. Against 3 measured activation energies of hydrides' and HCl's sticking on Si(001) and Ge(001), with zero-point terms added and the lowest of our mechanisms for each, r²SCAN+rVV10 was off by 0.33 eV on average (98% of their mean size), and too low in each. On the same structures the error was 0.26 eV (77%) in HSE06-D3(BJ), 0.21 eV (62%) in rev-vdW-DF2, 0.19 eV (57%) in RPBE. An apparent activation energy of sticking is only a rough measure of the saddle's energy from the gas.", "In 94 random steps of this kind, a second search with two to four times the tries found a path more than 0.1 eV lower, or one with no barrier, in 6, where barriers averaged 1.0 eV. Six slower ones hadn't ended, and neither search can find a mechanism that wasn't among its routes.", "On our structures, mostly of non-metals, VASP's single points repeated 133 of r²SCAN+rVV10's barriers to 0.008 eV on average (1% of their mean size), and 159 reaction energies to 0.012 eV (1%). A finer k-mesh moved such values by under 0.01 eV on average (under 1%), and by 0.17 eV at most.", "Energies are electronic ones, extrapolated to no smearing, with no zero-point, thermal or entropy terms and no spin–orbit coupling. They hold for this slab and coverage, and the slab's size wasn't varied for this case."], "doubts": ["Some of these results are doubtful; see the notes after them."], "reacting_bonds": {"site_and_mechanism": "ZnC₂H₅ goes to a surface As atom and C₂H₅ to the other", "bonds_to_form": ["Zn125–As4", "C126–As6"], "bonds_to_break": ["Zn125–C126"], "bonds_free_to_break_or_stay": ["As4–As6"]}, "outcome": "One saddle was found on the path.", "values": [{"quantity": "barrier", "definition": "The energy of the saddle less that of the adsorbed complex. The path itself starts 0.24 eV above the latter, and no barrier between those two was calculated.", "eV": null}, {"quantity": "saddle's energy from the gas", "definition": "The energy of the saddle less that of the reactants apart. It's negative where the saddle lies below the gas's level.", "eV": null}, {"quantity": "reverse barrier", "definition": "The energy of the saddle less that of the path's end.", "eV": null}, {"quantity": "largest rise", "definition": "Each method's own largest rise from one state to a later one, between the reactants and the products, among the states that it calculated. In r²SCAN+rVV10 it's from the adsorbed complex to the saddle.", "eV": null}, {"quantity": "adsorption energy", "definition": "The energy of the adsorbed complex less that of the reactants apart. It's negative where the gas binds, before it reacts. Only places near the reacting sites were searched.", "eV": {"r²SCAN+rVV10": -1.0, "HSE06-D3(BJ)": -1.14, "rev-vdW-DF2": -0.64, "RPBE": 0.51}, "agreement": "The slab's 3 methods with dispersion agree on the sign, and span 0.50 eV, or 50% of r²SCAN+rVV10's value. RPBE, without dispersion, has the opposite sign to r²SCAN+rVV10."}, {"quantity": "reaction energy", "definition": "The energy of the path's end less that of the reactants apart. It's negative where the step releases energy. The product is the minimum in which this path ends, and may not be the lowest.", "eV": {"r²SCAN+rVV10": -1.53, "HSE06-D3(BJ)": -1.71, "rev-vdW-DF2": -1.16, "RPBE": -0.23}, "agreement": "The slab's 3 methods with dispersion agree on the sign, and span 0.55 eV, or 36% of r²SCAN+rVV10's value. RPBE, without dispersion, has the same sign as r²SCAN+rVV10."}], "notes": ["No rate is given, since the barrier or the vibrations that were calculated don't support one."], "states": {"about": "All of these are r²SCAN+rVV10's, unless a key names another method. An atom's number is its place in the cell, and a bonded neighbour is any atom within about 1.3 times the sum of the covalent radii, which at a saddle can be a mere contact. Energies count from the surface before the step, with any arriving gas far away. An imaginary wavenumber is from DFT's curvature along a direction that the optimiser's model gave, so its size is a lower limit. Bader's charges are left out where their basins were doubtful, and on a slab with covalent bonds between like atoms, where their signs can mislead. Löwdin's are on another scale, and are too positive by the electrons that their orbitals miss, as their mean shows. A slab's gap and edges are those of the whole thin slab at its k-points, surface states and underside included, so they aren't the material's own. Those points omit Γ, so they can overstate even the slab's gap, and serve only to compare states. Where a molecule has no bound empty level, its LUMO is a state of its box. The dipole is the whole cell's, and is positive where its positive end is on top.", "in_order": [{"state": "the surface before the step", "is": "a minimum", "lengths_Å": {"As4–As6": 2.48}, "bonded_neighbours_Å": {"As4": "As6 2.48, In14 2.59, In13 2.71", "As6": "As4 2.48, In17 2.59, In16 2.72"}, "loewdin_charges_e": {"As4": -0.12, "As6": -0.12, "mean of all atoms": 0.03}, "gap_eV": {"r²SCAN+rVV10": 1.1, "HSE06-D3(BJ)": 1.47}, "band_edges_from_the_vacuum_eV": {"r²SCAN+rVV10": {"highest_filled": -5.26, "lowest_empty": -4.15}, "HSE06-D3(BJ)": {"highest_filled": -5.45, "lowest_empty": -3.98}}, "dipole_e_Å": -0.65}, {"state": "the arriving gas", "is": "a molecule of ZnC₄H₁₀", "lengths_Å": {"Zn125–C126": 1.93}, "bonded_neighbours_Å": {"Zn125": "C133 1.93, C126 1.93", "C126": "H132 1.10, H131 1.10, C127 1.53, Zn125 1.93"}, "loewdin_charges_e": {"Zn125": 1.12, "C126": -0.78, "mean of all atoms": 0.04}, "homo_lumo_gap_eV": {"r²SCAN+rVV10": 5.11, "HSE06-D3(BJ)": 5.47}}, {"state": "the adsorbed complex", "is": "a minimum off the path, the lowest that was found with the gas whole, which may lie at another site", "energy_eV": -1.0, "lengths_Å": {"Zn125–C126": 1.98, "Zn125–As32": 2.75, "Zn125–In17": 3.07}, "bonded_neighbours_Å": {"In17": "As6 2.62, As31 2.63, As35 2.69, C133 2.71", "As32": "As36 2.49, In48 2.68, In45 2.70, Zn125 2.75", "Zn125": "C126 1.98, C133 2.03, As32 2.75", "C126": "H132 1.10, H131 1.10, C127 1.53, Zn125 1.98"}, "loewdin_charges_e": {"In17": 0.3, "As32": -0.29, "Zn125": 1.26, "C126": -0.73, "mean of all atoms": 0.03}, "gap_eV": {"r²SCAN+rVV10": 1.13, "HSE06-D3(BJ)": 1.5}, "dipole_e_Å": -0.55, "other_bonds_since_the_reactants": "In17–C133 and As32–Zn125 formed"}, {"state": "the path's start", "is": "a minimum", "energy_eV": -0.76, "lengths_Å": {"Zn125–As4": 4.48, "C126–As6": 3.78, "Zn125–C126": 1.97, "As4–As6": 2.48}, "other_bonds_since_the_reactants": "As5–Zn125 and As6–Zn125 formed"}, {"state": "the saddle", "is": "a saddle", "energy_eV": 0.69, "lengths_Å": {"Zn125–As4": 4.17, "C126–As6": 2.44, "Zn125–C126": 2.41, "As4–As6": 3.0}, "angles_deg": {"C126–Zn125–As4": 104, "As6–As4–Zn125": 36, "Zn125–C126–As6": 61, "As4–As6–C126": 155}, "imaginary_wavenumber_per_cm": 192, "bonded_neighbours_Å": {"As4": "In14 2.51, In13 2.60, As6 3.00", "As6": "C126 2.44, Zn125 2.48, In17 2.63, In16 2.70, As4 3.00", "Zn125": "C133 1.96, C126 2.41, As6 2.48, As5 2.56", "C126": "H131 1.09, H132 1.09, C127 1.53, Zn125 2.41, As6 2.44"}, "loewdin_charges_e": {"As4": -0.31, "As6": -0.18, "Zn125": 1.25, "C126": -0.54, "mean of all atoms": 0.03}, "gap_eV": {"r²SCAN+rVV10": 0.54, "HSE06-D3(BJ)": 0.82}, "dipole_e_Å": -0.44, "other_bonds_since_the_reactants": "As5–Zn125 and As6–Zn125 formed"}, {"state": "the path's end", "is": "a minimum", "energy_eV": -1.53, "lengths_Å": {"Zn125–As4": 2.41, "C126–As6": 2.0, "Zn125–C126": 4.03, "As4–As6": 4.28}, "bonded_neighbours_Å": {"As4": "Zn125 2.41, In14 2.53, In13 2.64", "As6": "C126 2.00, In17 2.56, In16 2.67, Zn125 2.57", "Zn125": "C133 1.97, As4 2.41, As6 2.57", "C126": "H131 1.09, H132 1.09, C127 1.52, As6 2.00"}, "loewdin_charges_e": {"As4": -0.54, "As6": -0.15, "Zn125": 1.18, "C126": -0.38, "mean of all atoms": 0.03}, "gap_eV": {"r²SCAN+rVV10": 1.17, "HSE06-D3(BJ)": 1.53}, "dipole_e_Å": -0.5, "other_bonds_since_the_reactants": "As6–Zn125 formed"}]}, "structures": {"about": "Positions in Å of the reacting groups and the atoms that hold them, with the vacuum along +z. The slab is periodic in its plane, so two bonded atoms may be printed a cell apart. The minima and saddles are r²SCAN+rVV10's.", "the path's start": "As4 8.65 7.33 16.26; As5 4.46 9.82 16.23; As6 8.64 9.82 16.23; In13 6.55 6.68 14.66; In14 10.20 6.61 14.31; In16 6.55 10.51 14.62; In17 10.19 10.60 14.31; Zn125 6.59 10.90 18.01; C126 6.61 12.78 17.40; C127 6.58 13.74 18.60; H128 6.60 14.79 18.29; H129 5.67 13.60 19.19; H130 7.43 13.58 19.27; H131 7.51 12.96 16.80; H132 5.75 12.96 16.75; C133 6.58 9.27 19.08; C134 7.82 9.12 19.97; H135 7.78 8.20 20.57; H136 8.74 9.08 19.38; H137 7.93 9.95 20.67; H138 5.67 9.29 19.69; H139 6.48 8.40 18.43", "the saddle": "As4 8.66 7.09 16.34; As5 4.45 9.83 16.16; As6 8.44 10.08 16.33; In13 6.64 6.59 14.78; In14 10.17 6.47 14.44; In16 6.53 10.48 14.46; In17 10.11 10.63 14.38; Zn125 6.41 10.32 17.73; C126 7.77 12.25 17.24; C127 6.42 12.95 17.41; H128 6.57 14.02 17.64; H129 5.81 12.91 16.50; H130 5.81 12.56 18.23; H131 8.35 12.26 18.17; H132 8.35 12.76 16.47; C133 6.50 9.69 19.59; C134 7.93 9.41 20.04; H135 7.96 9.08 21.08; H136 8.40 8.62 19.44; H137 8.57 10.29 19.96; H138 6.03 10.46 20.21; H139 5.88 8.79 19.65", "the path's end": "As4 8.55 6.19 16.40; As5 4.44 9.85 16.24; As6 8.61 10.47 16.21; In13 6.53 6.54 14.74; In14 10.13 6.52 14.44; In16 6.47 10.59 14.60; In17 10.27 10.74 14.28; Zn125 8.05 8.29 17.46; C126 8.52 12.27 17.06; C127 7.16 12.58 17.65; H128 7.18 13.54 18.18; H129 6.39 12.65 16.87; H130 6.84 11.81 18.35; H131 9.30 12.28 17.83; H132 8.81 13.01 16.30; C133 7.21 8.85 19.16; C134 8.14 9.64 20.07; H135 7.64 9.97 20.99; H136 9.00 9.04 20.38; H137 8.54 10.53 19.58; H138 6.32 9.45 18.90; H139 6.84 7.95 19.66"}, "notes_on_the_results": {"doubts": ["Another proposed path, which might be lower, came to nothing in DFT. A fragment took another site first."]}, "run_times": ["relaxations with the learned potential PET-MAD and D3(BJ) (124 atoms): 26 s on 8 vCPUs (AMD EPYC).", "search for the step's paths with the learned potential PET-MAD and D3(BJ) (139 atoms): 5,007 s on 16 vCPUs (AMD EPYC).", "r²SCAN+rVV10 relaxation in our DFT code, with the learned potential PET-MAD choosing the steps, 5 runs (124 to 139 atoms): 107 to 657 s each on 16 vCPUs (AMD EPYC, Intel Xeon).", "r²SCAN+rVV10 single point in our DFT code, with a search for lower electronic states, 8 runs (124 to 139 atoms): 218 to 793 s each on 16 vCPUs (AMD EPYC, Intel Xeon, Intel Xeon 6975P-C).", "r²SCAN+rVV10 relaxation of a molecule in our DFT code, with the learned potential PET-MAD choosing the steps (15 atoms): 31 s on 8 vCPUs (AMD EPYC).", "r²SCAN+rVV10 single point of a molecule in our DFT code, with a search for lower electronic states (15 atoms): 25 s on 8 vCPUs (AMD EPYC).", "r²SCAN+rVV10 search for saddles and their ends in our DFT code, with the learned potential PET-MAD choosing the steps (139 atoms): 35,641 s on 16 vCPUs (Intel Xeon).", "rev-vdW-DF2 single point of a molecule in our DFT code, with a search for lower electronic states (15 atoms): 20 s on 8 vCPUs (AMD EPYC).", "RPBE single point of a molecule in our DFT code, with a search for lower electronic states (15 atoms): 10 s on 8 vCPUs (AMD EPYC).", "HSE06-D3(BJ) single point of a molecule in our DFT code, with a search for lower electronic states (15 atoms): 30 s on 8 vCPUs (AMD EPYC).", "rev-vdW-DF2 single point in our DFT code, with a search for lower electronic states (124 atoms): 139 s on 16 vCPUs (AMD EPYC).", "RPBE single point in our DFT code, with a search for lower electronic states (124 atoms): 146 s on 16 vCPUs (AMD EPYC).", "HSE06-D3(BJ) single point in our DFT code, with a search for lower electronic states (124 atoms): 46 s on one H200.", "rev-vdW-DF2 single points on 3 structures in our DFT code, with a search for lower electronic states (139 atoms): 869 s on 16 vCPUs (Intel Xeon).", "RPBE single points on 3 structures in our DFT code, with a search for lower electronic states (139 atoms): 889 s on 16 vCPUs (Intel Xeon).", "HSE06-D3(BJ) single points on 3 structures in our DFT code, with a search for lower electronic states (139 atoms): 138 s on one H100.", "r²SCAN+rVV10 force constants by finite differences in our DFT code, 4 runs (124 to 139 atoms): 924 to 7,638 s each on 16 vCPUs (AMD EPYC, AMD EPYC 9755, Intel Xeon Platinum 8488C).", "r²SCAN+rVV10 force constants by finite differences in our DFT code (15 atoms): 206 s on 8 vCPUs (AMD EPYC)."]}